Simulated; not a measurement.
{"film": "amorphous In–Ga–Zn oxide (In:Ga:Zn = 1:4:1)", "defect": "one H in an oxygen vacancy", "method": "Plane-wave PAW DFT in VASP 6.6.1, with the potentials In_d, Ga_d_GW, Zn, O and H, at 450 eV, in a periodic amorphous cell of about 72 metal atoms, made self-consistent at the one k-point (¼, ¼, ¼). Each run begins with a rough one in PBEsol, which in a charged cell gives a BRMIX warning, as it starts from neutral atoms. Every run is a single point at a structure that r²SCAN relaxed in our DFT code, in a cell that a learned potential had quenched. A defect's structure is a minimum from a search about one site. It needn't be the lowest there, nor its charge the stable one. The cell has one defect for about 100 O, and a uniform background cancels any charge. Its O are matched to the perfect film's by the least movement, which also names any vacant site, and a distance from the defect is from the nearest of that site and its H. r²SCAN and LAK are meta-GGAs, and HSE06 is a screened hybrid. A quadrupole coupling, as NMR sees it, is C_Q = eQV_zz/h, where V_zz is the largest principal value in size of the electric field gradient at the nucleus, with the atoms at rest and no spin. η is that tensor's asymmetry, from 0 to 1, and near 1 the sign of C_Q means little. Q is 2.85783 for ²H, −25.58 for ¹⁷O, 772 for ¹¹⁵In, 107 for ⁷¹Ga and 122 for ⁶⁷Zn, in mb (Pyykkö, Mol. Phys. 116, 1328, 2018), the last good to 8%. The cores are frozen, so their polarisation is left out. The atoms described are any H, any hydroxyl's O, the nearest metal to any H on metal and, where electrons are trapped, the nearby metal or pair of metals whose spheres gain most s electrons in r²SCAN. Beside an H, those must also match the metals that hold the electrons in our DFT code. If that leaves no O or no metal, the most changed one is added, which is that within 4 Å whose 1s level the defect moves most, up or down. In, Ga and Zn count as bonded to O within 2.65, 2.35 and 2.5 Å, and to H within 2.45, 2.2 and 2.25, and H to O within 1.3.", "film's_making": "The film is modelled by 8 cubic, periodic and stoichiometric cells of 174 atoms, with no surface and no hydrogen of their own. A learned potential cooled each from a melt, at 10 K/ps from 1,900 to 700 K, at no pressure. r²SCAN relaxed the cells to zero pressure, though a cube keeps a shear stress of about 1 GPa, and aged them: it put a vacancy (neutral, and +2) or a proton at each O, or a hydride beside each metal atom, relaxed, undid that and relaxed again, and kept any form that was over 0.04 eV lower with no O–O or metal–metal bond. A wider search can still find lower ones. A sputtered or ALD film isn't made so, and its structure may differ.", "known_errors": "Against PySCF's r²SCAN with all electrons in 11 small molecules, the gradients at In, Ga and Zn were on average 10 to 12% too small with the usual potentials, and 2 to 4% with semicore ones, which free the next s and p shells. With either they were about 4% too small at O, and 3% too large at H. In four cells of amorphous InGaZnO₄, semicore potentials raised In's by 10%, Ga's by 9% and Zn's by 4%. No value here is corrected for that. In five defects' cells with the usual potentials, a cutoff of 600 eV or four k-points moved an element's in r²SCAN by under 1% on average. No larger cell was tried, and no second code has repeated a film.", "lab_check": "Against seven measured couplings of Zn, Ga and O in crystalline oxides and hydroxides, r²SCAN's median miss was 20%, which misses our bar of 15%, LAK's 20% and HSE06's 18%. r²SCAN's were 20 to 26% too small at three Ga, 43% at the one Zn, and up to 17% too large at three O. With semicore potentials, which we tried afterwards, its median miss was 18%. We found none at In or H, or in a film.", "series": "Quadrupole couplings: single H atoms in oxygen vacancies in amorphous In–Ga–Zn oxide (In:Ga:Zn = 1:4:1)", "cell": {"name": "cell 1, site 95", "atoms_with_no_defect": "In12 Ga48 Zn12 O102", "side_Å": 12.91, "film's_density_g/cm³": 5.53}, "charge": "+1", "hydrogen_is": "H on metal", "metals_about_the_vacant_site_in_the_perfect_film": "Ga3", "atoms_within_4_Å_of_the_defect_or_described_below,_by_their_numbers_in_this_cell,_xyz_in_Å": "the vacant site: 0.10 -0.27 0.21; H 173: 0.00 0.00 0.00; Ga 44: -1.12 1.01 0.50; Ga 50: 1.11 -0.66 -1.51; Ga 18: 1.59 -0.47 1.70; O 152: 2.19 -1.11 0.12; O 167: 0.07 -2.21 -1.40; O 149: 1.72 1.44 1.37; O 89: -2.74 0.29 0.18; O 150: 2.04 1.14 -1.61; Ga 37: -0.47 -3.05 0.14; O 166: -0.87 1.32 2.36; O 136: -0.01 0.14 -2.90; O 111: -1.00 2.75 0.03; O 122: 0.40 -1.18 2.98; O 154: -1.79 -2.46 1.25; Ga 29: 2.28 2.32 -0.23; O 102: 1.01 -3.58 1.17; Ga 27: 0.73 2.20 2.75; Ga 15: -1.74 -0.46 -3.21; O 79: 2.70 -1.18 -2.47; O 93: -2.55 -1.89 -2.40; O 88: 2.93 -0.77 2.98; In 9: -1.59 -2.13 3.32", "nuclei": [{"nucleus": "²H of atom 173", "is": "an H on metal", "neighbours_(and_how_many_O_each_metal_has)": "Ga at 1.59 Å (3 O), Ga at 1.99 Å (5 O); nearest O at 2.46 and 2.62 Å", "C_Q_MHz": {"r²SCAN": 0.083, "LAK": 0.087, "HSE06": 0.085}, "η": {"r²SCAN": 0.19, "LAK": 0.18, "HSE06": 0.2}}, {"nucleus": "¹⁷O of atom 152", "is": "the most changed O within 4 Å", "neighbours_(and_how_many_O_each_metal_has)": "Ga at 1.81 Å (4 O), Ga at 1.84 Å (4 O), Ga at 2.01 Å (5 O)", "from_the_defect_Å": 2.26, "in_the_perfect_film": "Ga at 1.79 Å (4 O), Ga at 1.84 Å (5 O), Ga at 2.08 Å (6 O)", "moved_from_there_Å": 0.31, "in_the_perfect_film_in_r²SCAN": {"C_Q_MHz": 4.33, "η": 0.76}, "C_Q_MHz": {"r²SCAN": 6.12, "LAK": 5.75, "HSE06": 6.32}, "η": {"r²SCAN": 0.5, "LAK": 0.51, "HSE06": 0.5}}, {"nucleus": "⁷¹Ga of atom 44", "is": "the nearest metal to an H on metal", "neighbours": "O at 1.81, 1.81 and 1.90 Å; H at 1.59 Å; nearest metal Zn at 3.11 Å", "from_the_defect_Å": 1.59, "in_the_perfect_film": "O at 1.80, 1.81, 1.85 and 1.90 Å; nearest metal Zn at 3.09 Å", "moved_from_there_Å": 0.11, "in_the_perfect_film_in_r²SCAN": {"C_Q_MHz": 22.6, "η": 0.17}, "C_Q_MHz": {"r²SCAN": 19.7, "LAK": 19.6, "HSE06": 20.3}, "η": {"r²SCAN": 0.31, "LAK": 0.32, "HSE06": 0.33}}], "other_atoms_within_4_Å": {"columns": "the atom (and its neighbours), its distance from the defect in Å, C_Q in MHz in the perfect film in r²SCAN, the same here in r²SCAN, LAK and HSE06, and η here in r²SCAN", "rows": ["Ga 50 (5 O and 1 H, was 6 O) 1.99 -9.3 16.3 16.5 17.0 0.78", "Ga 18 (4 O, was 5 O) 2.12 24.0 -20.5 -20.7 -21.4 0.11", "O 167 (Ga2Zn) 2.52 4.93 5.42 5.09 5.60 0.58", "O 149 (Ga3) 2.63 6.45 6.72 6.39 6.84 0.32", "O 89 (InGaZn) 2.76 4.00 3.71 3.52 3.81 0.61", "O 150 (Ga3) 2.83 -4.54 4.79 4.52 4.96 0.60", "Ga 37 (4 O) 2.84 -20.3 -15.4 -15.4 -16.1 0.11", "O 166 (Ga3) 2.84 5.24 5.75 5.45 5.90 0.22", "O 136 (Ga3) 2.90 6.16 6.12 5.70 6.35 0.21", "O 111 (InGaZn, was InGaZn2) 2.93 -3.11 5.44 5.09 5.63 0.56", "O 122 (InGa2) 2.94 4.22 5.87 5.59 6.03 0.60", "O 154 (InGaZn) 3.07 5.19 5.14 4.78 5.29 0.41", "Ga 29 (4 O) 3.26 13.7 -13.5 -13.5 -14.1 0.24", "O 102 (Ga3) 3.56 4.60 5.67 5.37 5.83 0.18", "Ga 27 (4 O) 3.60 8.3 -17.0 -17.0 -17.8 0.39", "Ga 15 (4 O) 3.68 -15.6 16.5 16.4 17.1 0.65", "O 79 (InGa2) 3.84 5.10 4.03 3.77 4.24 0.65", "O 93 (Ga2Zn) 3.98 6.03 6.28 5.89 6.47 0.36", "O 88 (InGa3) 3.99 2.24 2.74 2.61 2.84 0.72", "In 9 (5 O) 4.00 -243 -277 -275 -295 0.71"]}, "run_times": ["r²SCAN ground state, with core levels and field gradients, in VASP, 2 runs (174 atoms): 453 to 764 s each on 16 vCPUs (AMD EPYC).", "LAK ground state, with core levels and field gradients, in VASP (174 atoms): 779 s on 16 vCPUs (Intel Xeon).", "HSE06 ground state, with core levels and field gradients, in VASP (174 atoms): 2,486 s on 16 vCPUs (AMD EPYC)."]}